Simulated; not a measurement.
{"formula": "FeCuAl2", "space_group": "Fm-3m", "property": "magnetocrystalline anisotropy and orbital moments", "method": {"name": "r²SCAN with spin–orbit coupling, in the projected form, by second variation, summed by tetrahedra", "program": "dft", "known_error": "On 20 ferromagnetic metals in our tests, given their measured structures and orders, it had the measured easy direction for 16 and the anisotropy constant within a factor of two for 10, but another order can reverse its sign. r²SCAN has no unique form for spins that can tilt. On 60 random magnets with small cells, in the DFT code but with smearing, older PAW data and coarser k-meshes, the spin–orbit part in its multicollinear form, which we trust less, differed from the projected form's by a median of 21%, and had the other sign for 6. In the projected form, second variation came within 10% of self-consistent runs for 56 of the 58 of those that had both."}, "notes": ["The anisotropy is for 0 K, and includes the dipolar energy. We haven't tested the orbital moments against measurements.", "The remaining notes are on the crystal's structure and ground state.", "r²SCAN puts the magnetic metals Cr, Fe and Co too low in energy beside many of their compounds, so one that has been made can seem unstable, most of all where that element is among its competing phases.", "r²SCAN can give a metal moments that are too large, or that the real one lacks, and can choose the wrong order."], "caution": "The crystal's structure or ground state is in some doubt; see the notes after the results.", "values": {"anisotropy_constant_MJ_per_m3": 0.54, "anisotropy_energy_meV_per_magnetic_atom": 0.17, "easy_axis": "c", "direction_is_clear_of_the_k_point_error": true, "orbital_moments_μB": {"spins along c": {"Fe": 0.041}, "spins along a": {"Fe": 0.041}}}, "structure": {"cell": {"a": 5.86}, "sites": [["Fe", "4a", 0, 0, 0], ["Cu", "4b", 0.5, 0.5, 0.5], ["Al", "8c", 0.25, 0.25, 0.25]], "relaxed_in": "r²SCAN", "starting_structure": "a calculated one from the Alexandria database"}, "ground_state": {"method": "r²SCAN", "program": "dft", "energy_above_hull_meV_per_atom": 24, "magnetic_order": "antiferromagnetic"}, "notes_on_the_results": {"notes": ["In the calculated order, spins are opposed in 2/3 of the Fe–Fe pairs at 4.14 Å and in none at 5.86 Å. The real crystal's pattern can be another.", "Spin–orbit coupling is added to the collinear state by second variation. In r²SCAN the spin moments within atomic spheres are Fe ±1.83 μB.", "The easy axis is c. Spins at right angles to it, along a, cost 0.170 meV per magnetic atom more, so K = 0.54 MJ/m³, to within about 0.01 from the k-points and how they are summed. The order has less symmetry than the crystal, and this is for the domain whose spins are reversed by the shortest step along [011] and kept by that along [110].", "In meV per magnetic atom, the energy along a less that along c is made of +0.180 from spin–orbit coupling in second variation with smearing, −0.001 from removing the smearing and −0.009 from the dipolar fields between the atoms (without a sample's shape). Half the change in each element's spin–orbit energy is Fe +0.174, Cu −0.002, Al +0.007. That splits what two elements cause together equally between them, and would add up to the first part if second order were exact.", "Orbital moments are means over a site's atoms, projected on orthogonalised (Löwdin) atomic orbitals, in second variation, and positive where parallel to the atom's spin.", "The dipolar part is summed over the spin density of the run without spin–orbit coupling. It leaves out each atom's field on itself, taking an atom to be all the points that lie nearest to it. With touching spheres as the atoms, it would be −0.010 meV per magnetic atom, in place of −0.009.", "In its projected form, r²SCAN sees the spin density only along the direction that is being tested, so a tilt of the spins away from that direction has no exchange field.", "The finest k-mesh has 4,536 points. The directions' energies are summed on it by tetrahedra, which have no smearing but converge more slowly with the k-mesh. The density, the spin and orbital moments and the elements' shares have a Gaussian smearing of 0.1 eV. The PAW data and the cutoff, of 561 eV, are the defaults of the DFT code.", "The remaining notes are on the crystal's structure and ground state.", "The crystal lies 24 meV per atom above another structure of this formula, one from Alexandria in space group P4/mmm.", "In its magnetic order, a distortion strains the crystal by up to 0.4%, which is averaged out in the structure that is given."]}, "run_times": {"this_property": ["r²SCAN single point (8 atoms, 567 k-points, spin-polarised): 13 s on 4 vCPUs (Intel Xeon).", "NumPy and SciPy, dipolar sum over the spin density: 3 s on 4 vCPUs (Intel Xeon).", "r²SCAN single point with force-theorem magnetic anisotropy, continued from the converged state (8 atoms, 567 k-points, 4,536-point k-mesh for the non-self-consistent bands, spin-polarised): 2.4 min on 4 vCPUs (Intel Xeon).", "Together these used 10 vCPU-minutes."]}}